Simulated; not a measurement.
{"formula": "Sc3Mn2RuGe3", "space_group": "Amm2", "property": "electric field gradients and quadrupole couplings", "method": {"name": "r²SCAN", "program": "dft", "known_error": "In our tests on 74 crystals, none a known magnet or with a U, 83 quadrupole couplings lay typically 10% from the measured ones, but small ones can be far off, and in four salts with nearly degenerate d orbitals Fe's Mössbauer splittings were mostly 1.6 to 3 times too large."}, "notes": ["The gradients are for atoms at rest. Vzz is the tensor's principal value of largest size. A coupling is the size of eQVzz/h, for the isotope's tabulated quadrupole moment Q (Stone, IAEA, INDC(NDS)-0833, 2021). A site's number counts its element's sites in the structure's order.", "The gradients are those of the magnetic state, whose order, uneven filling of the orbitals or slight distortion can give a site a gradient or an asymmetry that the structure's symmetry forbids. Where it makes a site's atoms differ, the largest is given. An NQR line leaves out the hyperfine field of that order, which would split it.", "The remaining notes are on the crystal's structure and ground state.", "r²SCAN can give a metal moments that are too large, or that the real one lacks, and can choose the wrong order."], "caution": "Some of these results are doubtful; see the notes after them.", "values": {"sites": {"Sc1": {"Vzz_1e21_V_per_m2": 0.73, "asymmetry": 0.24, "Vzz_axis": "along b", "isotope": "45Sc", "quadrupole_coupling_size_MHz": 3.9, "highest_NQR_line_MHz": 0.83}, "Sc2": {"Vzz_1e21_V_per_m2": -0.37, "asymmetry": 0.39, "Vzz_axis": "at 45° to its shortest bond (to Ge)", "isotope": "45Sc", "quadrupole_coupling_size_MHz": 1.94, "highest_NQR_line_MHz": 0.41}, "Mn": {"Vzz_1e21_V_per_m2": -3.03, "asymmetry": 0.2, "isotope": "55Mn", "quadrupole_coupling_size_MHz": 24.2, "highest_NQR_line_MHz": 7.2}, "Ru": {"Vzz_1e21_V_per_m2": 2.9, "asymmetry": 0.11, "isotope": "101Ru", "quadrupole_coupling_size_MHz": 32.2, "highest_NQR_line_MHz": 9.65}, "Ge1": {"Vzz_1e21_V_per_m2": -5.37, "asymmetry": 0.27, "isotope": "73Ge", "quadrupole_coupling_size_MHz": 25.5, "highest_NQR_line_MHz": 4.22}, "Ge2": {"Vzz_1e21_V_per_m2": -2.04, "asymmetry": 0.55, "isotope": "73Ge", "quadrupole_coupling_size_MHz": 9.66, "highest_NQR_line_MHz": 1.57}}}, "structure": {"cell": {"a": 3.968, "b": 11.635, "c": 6.633}, "sites": [["Sc", "2a", 0, 0, 0], ["Sc", "4d", 0, 0.2039, 0.355], ["Mn", "4e", 0.5, 0.1199, 0.6823], ["Ru", "2b", 0.5, 0, 0.3286], ["Ge", "2a", 0, 0, 0.5652], ["Ge", "4e", 0.5, 0.1659, 0.065]], "relaxed_in": "r²SCAN", "starting_structure": "a calculated one from the Open Quantum Materials Database"}, "ground_state": {"method": "r²SCAN", "program": "dft", "energy_above_hull_meV_per_atom": 0, "magnetic_order": "antiferromagnetic"}, "notes_on_the_results": {"notes": ["At Mn, Ru, Ge1 and Ge2, a coarser mesh of k-points may change the gradient by up to a quarter, or by 0.04 × 10²¹ V/m² where it is small."]}, "run_times": {"this_property": ["r²SCAN single point with electric field gradients, 2 runs (18 atoms, spin-polarised): 40 s (270 k-points) and 98 s (616 k-points) on 16 vCPUs (AMD EPYC)."]}}